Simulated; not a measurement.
{"material": "amorphous SiO₂/largely crystalline HfO₂ with an oxide layer of 75% Gd and 25% In", "family": "dipole layers between amorphous silica and largely crystalline hafnia", "design": {"dopant": "Gd", "codopant": "In", "share": 25}, "added_cations_1e14_per_cm2": {"Gd": 5.44, "In": 1.81}, "method": "Learned potentials made this structure. NEP89 quenched the two films, and PET-MAD relaxed them, and then, with every mass set to 25 u, melted the middle of the stack at 5000 K, held it at 3200 K for 4.5 ps, cooled it to 1400 K in 9 ps and then to 100 K, and relaxed it. r²SCAN in VASP at 420 eV (PAW, Γ point, dipole correction) then relaxed it for up to 12 steps, towards 0.12 eV/Å. Atoms tagged 0 stayed where the potentials put them, and those tagged 2 moved as one body. A threshold shift is the vacuum step of a blank, which is the same stack with a layer of HfO₂, less this stack's. The learned potential is poor for open 4f shells, so it melted Y in place of Gd, and only the DFT relaxation tells the two apart. There Gd is trivalent, with its 4f electrons held in the core, so their levels are left out of the gap. Our DFT code has no PAW file of Eu, Gd or Yb with 4f in the core, so VASP calculated these cells. The undoped ones are our DFT code's.", "check_against_measurements": "This method missed its check: for six elements, differences between mean shifts were 0.32 V off, where 0.25 was allowed and predicting no change gives 0.44. That supports a large change's direction, and not its size. The other quantities are unchecked. Measured with Gd alone, in other stacks: about −0.35 V from a cap of unknown dose, though +0.11 V without the gate's silicon overlayer (Caraveo-Frescas et al., Applied Physics Letters, 2012). No measured shift was compared for In.", "limits": "There is no silicon channel, gate metal or fixed charge, and the layer was put at the interface by hand. The potentials have no explicit long-range electrostatics. PET-MAD's energies favour large dipoles more than r²SCAN's do, so it probably exaggerates differences between layers. The slab's free faces can set its gap. The melt's height is fixed by an assumed volume for each oxide, which the added thickness mostly repeats.", "note": "This is one small glass. Its step scatters from glass to glass by 0.6 to 1.2 V, depending on the layer, so only the mean of many is a prediction. A state's shares are of its weight inside VASP's PAW spheres, and another division would give other shares.", "zero_of_the_shifts": "The blank only adds HfO₂ to HfO₂, which should shift nothing, yet its vacuum step lies 0.26 ± 0.05 V from that of the stack with no layer, for an unknown cause. So the zero of these shifts is unsure by about that much, and those from the blank were mostly more negative than the measured ones.", "threshold_shift_of_all_cells_V": {"mean": -0.324, "standard_error": 0.075, "cells": 127, "mean_from_the_stack_with_no_layer": -0.064}, "r2SCAN": {"vacuum_step_hafnia_less_silica_eV": -0.697, "slab_gap_eV": 2.968, "highest_filled_state_shares": {"Si": 0.0, "O": 0.95, "Hf": 0.05, "In": 0.0, "Gd": 0.0}, "lowest_empty_state_shares": {"Si": 0.01, "O": 0.43, "Hf": 0.08, "In": 0.4, "Gd": 0.09}, "threshold_shift_V": -0.776, "largest_force_left_eV_per_angstrom": 0.594, "dopants": {"Gd": {"effective_coordination_number": 4.63, "oxygen_bond_angstrom": 2.227, "share_of_its_oxygens_on_Si": 0.33, "share_of_its_oxygens_on_Hf": 0.43}, "In": {"effective_coordination_number": 4.14, "oxygen_bond_angstrom": 2.11, "share_of_its_oxygens_on_Si": 0.44, "share_of_its_oxygens_on_Hf": 0.56}}, "Si_O_Si_bridges": 43, "oxygens_on_one_Si": 10, "O_O_bonds": 0}, "structure_from_the_learned_potentials": {"cell_angstrom": [10.5, 10.5, 29.0], "elements": "Si Si O O O O O Si O O Si O O O Si O O O Si O O Si Si O O O O Si O O O O Si O Si O Si O Si O O O O O Si O Si Si Si O O Si Si O O O O O O Si O O O O O Si O Si Si O Si O O O O Hf O Hf Hf Hf O O O O O O Hf Hf Hf O O O Hf Hf Hf O O O O O Hf O O O O Hf Hf O O Hf O Hf O O O Hf Hf O O O Hf Hf O O Hf O Hf Hf O Hf O Hf O O O O O O O O O O O O In Gd O Gd Gd O O O O Gd O Gd O O O O Gd In O O", "tags": "00011101010000001100100100011011000111101101111110000000010110110001011022212212211211211212211211212222111122221212121212111122212211111111222211111111111111111111", "positions_angstrom": [[7.484, 8.54, 6.167], [7.099, 0.85, 6.155], [1.597, 6.34, 5.824], [5.503, 0.615, 12.043], [4.19, 6.527, 10.899], [8.077, 0.132, 11.551], [4.735, 9.194, 8.833], [2.694, 7.2, 11.023], [6.748, 2.186, 5.289], [0.223, 0.67, 10.951], [2.865, 2.581, 6.292], [6.34, 3.605, 7.399], [8.898, 7.745, 6.213], [1.711, 3.65, 5.855], [1.023, 4.974, 6.466], [5.766, 0.5, 7.055], [0.106, 5.314, 12.612], [5.444, 4.506, 12.049], [5.43, 6.338, 5.93], [4.28, 2.982, 5.652], [6.995, 2.512, 11.172], [6.027, 9.98, 8.305], [9.657, 0.68, 7.985], [9.914, 3.014, 11.403], [5.428, 6.012, 7.545], [2.886, 7.628, 7.781], [1.308, 4.886, 8.068], [4.908, 5.111, 10.62], [1.658, 6.272, 10.213], [9.919, 5.189, 6.274], [6.56, 0.389, 9.53], [8.09, 4.669, 12.142], [6.574, 5.019, 8.182], [10.076, 2.051, 8.78], [5.82, 3.424, 5.858], [1.648, 2.847, 10.127], [6.721, 0.92, 11.046], [2.611, 4.799, 14.472], [9.199, 4.161, 16.241], [6.456, 7.503, 5.5], [3.902, 1.695, 10.414], [9.834, 5.158, 10.038], [7.07, 8.876, 7.715], [2.22, 7.45, 12.522], [6.854, 3.646, 12.335], [6.299, 5.075, 9.758], [9.631, 4.624, 11.584], [3.97, 1.259, 12.043], [9.468, 10.091, 10.796], [3.097, 2.569, 7.891], [2.08, 8.963, 5.695], [1.762, 10.338, 6.525], [2.645, 7.499, 6.176], [8.332, 1.097, 7.175], [2.472, 10.2, 7.969], [7.482, 9.965, 5.355], [10.321, 6.966, 8.225], [2.638, 8.626, 10.198], [4.007, 6.961, 5.487], [0.54, 5.829, 9.183], [2.974, 0.096, 12.378], [2.395, 1.121, 5.771], [9.333, 10.058, 9.154], [3.857, 4.208, 9.808], [0.201, 0.15, 6.855], [9.241, 6.435, 7.103], [7.943, 5.784, 7.795], [0.212, 2.17, 10.294], [3.154, 8.936, 8.703], [9.877, 8.884, 11.735], [3.139, 2.796, 9.509], [5.884, 4.93, 5.202], [5.71, 4.173, 21.781], [5.712, 7.674, 21.774], [8.237, 0.68, 21.975], [0.202, 7.647, 19.615], [8.234, 7.678, 21.972], [4.453, 0.673, 23.358], [5.425, 0.735, 19.553], [9.703, 4.176, 23.37], [2.983, 7.67, 21.965], [1.924, 2.082, 16.28], [6.83, 7.498, 18.036], [0.463, 0.686, 21.777], [1.668, 5.875, 20.164], [9.663, 5.804, 19.84], [4.455, 4.171, 23.364], [8.204, 2.455, 18.514], [3.295, 2.656, 17.63], [5.743, 2.425, 23.738], [1.596, 2.343, 20.078], [0.459, 4.174, 21.787], [9.703, 7.676, 23.359], [8.176, 5.981, 18.427], [0.451, 4.082, 19.625], [3.304, 2.419, 23.793], [1.676, 9.4, 20.198], [4.4, 2.544, 19.538], [0.495, 9.428, 23.721], [9.667, 9.413, 19.803], [1.872, 9.424, 22.254], [0.461, 7.672, 21.777], [2.987, 0.676, 21.968], [3.304, 9.421, 23.779], [9.596, 4.104, 17.867], [0.263, 0.647, 19.606], [5.508, 4.245, 19.617], [7.024, 4.18, 18.3], [8.554, 5.931, 23.792], [9.707, 0.677, 23.362], [5.714, 0.684, 21.779], [1.868, 2.424, 22.267], [4.366, 9.48, 19.992], [5.743, 9.424, 23.726], [0.896, 8.525, 14.761], [7.119, 5.926, 22.264], [2.981, 5.979, 18.578], [8.235, 4.177, 21.984], [0.488, 0.822, 14.077], [3.305, 5.926, 23.79], [5.57, 7.741, 19.621], [7.122, 9.428, 22.262], [6.829, 9.518, 19.947], [1.669, 7.606, 18.208], [6.483, 1.846, 15.784], [6.882, 2.324, 20.124], [4.452, 7.671, 23.354], [1.867, 5.921, 22.266], [8.556, 9.427, 23.79], [2.914, 9.356, 18.586], [0.494, 5.928, 23.738], [7.119, 2.427, 22.269], [9.401, 0.858, 18.037], [6.672, 1.094, 17.774], [9.43, 7.543, 18.027], [1.863, 4.231, 18.156], [6.918, 6.004, 20.132], [3.937, 0.606, 18.044], [9.606, 2.508, 19.939], [4.385, 5.975, 20.016], [8.556, 2.426, 23.798], [5.743, 5.925, 23.73], [0.495, 2.423, 23.741], [2.984, 4.172, 21.981], [4.525, 4.083, 14.313], [1.23, 9.58, 12.853], [8.241, 5.5, 16.244], [1.458, 2.786, 14.368], [7.927, 9.418, 14.023], [4.684, 2.682, 16.017], [6.48, 0.298, 14.748], [6.597, 3.144, 13.859], [8.819, 9.68, 15.921], [1.11, 6.329, 14.184], [1.334, 10.49, 17.984], [8.2, 9.383, 18.052], [4.315, 4.533, 17.909], [8.28, 2.782, 16.208], [7.046, 7.612, 14.228], [10.41, 4.265, 15.218], [0.345, 10.375, 16.017], [6.449, 6.0, 15.172], [4.137, 7.717, 18.117], [3.655, 2.503, 13.073]]}, "structure_after_r2SCAN": {"cell_angstrom": [10.5, 10.5, 29.0], "elements": "Si Si O O O O O Si O O Si O O O Si O O O Si O O Si Si O O O O Si O O O O Si O Si O Si O Si O O O O O Si O Si Si Si O O Si Si O O O O O O Si O O O O O Si O Si Si O Si O O O O Hf O Hf Hf Hf O O O O O O Hf Hf Hf O O O Hf Hf Hf O O O O O Hf O O O O Hf Hf O O Hf O Hf O O O Hf Hf O O O Hf Hf O O Hf O Hf Hf O Hf O Hf O O O O O O O O O O O O In Gd O Gd Gd O O O O Gd O Gd O O O O Gd In O O", "tags": "00011101010000001100100100011011000111101101111110000000010110110001011022212212211211211212211211212222111122221212121212111122212211111111222211111111111111111111", "positions_angstrom": [[7.484, 8.54, 6.167], [7.099, 0.85, 6.155], [1.597, 6.34, 5.824], [5.647, 0.625, 12.004], [4.286, 6.505, 10.801], [8.198, 0.135, 11.495], [4.735, 9.194, 8.833], [2.786, 7.155, 10.952], [6.748, 2.186, 5.289], [0.312, 0.6, 10.909], [2.865, 2.581, 6.292], [6.34, 3.605, 7.399], [8.898, 7.745, 6.213], [1.711, 3.65, 5.855], [1.023, 4.974, 6.466], [5.766, 0.5, 7.055], [0.375, 5.169, 12.575], [5.578, 4.506, 12.05], [5.43, 6.338, 5.93], [4.28, 2.982, 5.652], [7.136, 2.536, 11.114], [6.027, 9.98, 8.305], [9.657, 0.68, 7.985], [9.996, 2.949, 11.411], [5.428, 6.012, 7.545], [2.886, 7.628, 7.781], [1.308, 4.886, 8.068], [4.979, 5.066, 10.611], [1.725, 6.237, 10.182], [9.919, 5.189, 6.274], [6.614, 0.395, 9.503], [8.272, 4.721, 12.113], [6.574, 5.019, 8.182], [10.076, 2.051, 8.78], [5.82, 3.424, 5.858], [1.71, 2.782, 10.136], [6.862, 0.93, 11.004], [3.079, 4.778, 14.382], [9.579, 4.266, 16.182], [6.456, 7.503, 5.5], [3.949, 1.531, 10.295], [9.91, 5.131, 10.04], [7.07, 8.876, 7.715], [2.392, 7.372, 12.473], [7.05, 3.691, 12.257], [6.362, 5.046, 9.763], [9.814, 4.573, 11.574], [4.07, 1.067, 11.896], [9.541, 10.025, 10.754], [3.097, 2.569, 7.891], [2.08, 8.963, 5.695], [1.762, 10.338, 6.525], [2.645, 7.499, 6.176], [8.332, 1.097, 7.175], [2.472, 10.2, 7.969], [7.482, 9.965, 5.355], [10.321, 6.966, 8.225], [2.638, 8.602, 10.188], [4.007, 6.961, 5.487], [0.573, 5.842, 9.167], [3.178, -0.151, 12.258], [2.395, 1.121, 5.771], [9.375, 10.019, 9.118], [3.94, 4.092, 9.888], [0.201, 0.15, 6.855], [9.241, 6.435, 7.103], [7.943, 5.784, 7.795], [0.269, 2.114, 10.273], [3.154, 8.936, 8.703], [9.943, 8.777, 11.644], [3.188, 2.717, 9.497], [5.884, 4.93, 5.202], [6.359, 4.217, 21.656], [6.361, 7.718, 21.65], [8.886, 0.724, 21.851], [0.847, 7.718, 19.54], [8.883, 7.722, 21.848], [5.102, 0.717, 23.234], [5.988, 0.832, 19.457], [10.352, 4.22, 23.246], [3.632, 7.714, 21.841], [2.503, 2.209, 16.139], [7.375, 7.448, 17.974], [1.112, 0.73, 21.652], [2.313, 5.944, 20.036], [10.35, 5.828, 19.795], [5.104, 4.215, 23.239], [8.793, 2.478, 18.426], [3.847, 2.72, 17.434], [6.392, 2.469, 23.614], [2.23, 2.383, 19.925], [1.108, 4.218, 21.663], [10.352, 7.721, 23.234], [8.885, 5.973, 18.445], [1.108, 4.103, 19.54], [3.953, 2.463, 23.668], [2.302, 9.45, 20.05], [5.04, 2.75, 19.263], [1.144, 9.472, 23.597], [10.298, 9.475, 19.723], [2.52, 9.468, 22.129], [1.11, 7.716, 21.652], [3.636, 0.72, 21.843], [3.953, 9.465, 23.655], [10.14, 4.192, 17.772], [0.875, 0.684, 19.48], [6.156, 4.36, 19.574], [7.634, 4.231, 18.27], [9.202, 5.976, 23.667], [10.356, 0.721, 23.237], [6.363, 0.728, 21.654], [2.516, 2.468, 22.142], [4.949, 9.544, 19.826], [6.392, 9.468, 23.601], [1.121, 8.388, 14.677], [7.768, 5.97, 22.139], [3.563, 6.1, 18.451], [8.884, 4.221, 21.86], [0.82, 0.729, 14.096], [3.954, 5.97, 23.665], [6.128, 7.833, 19.582], [7.771, 9.472, 22.138], [7.392, 9.539, 19.872], [2.281, 7.667, 18.073], [6.981, 1.843, 15.73], [7.482, 2.341, 20.011], [5.101, 7.715, 23.229], [2.516, 5.965, 22.142], [9.205, 9.471, 23.666], [3.501, 9.445, 18.413], [1.142, 5.972, 23.613], [7.768, 2.471, 22.144], [9.948, 0.868, 17.912], [7.213, 1.123, 17.698], [10.022, 7.586, 18.001], [2.599, 4.318, 18.062], [7.558, 6.066, 20.049], [4.482, 0.722, 17.963], [10.242, 2.551, 19.782], [4.995, 6.041, 19.869], [9.204, 2.47, 23.673], [6.392, 5.969, 23.606], [1.144, 2.467, 23.616], [3.632, 4.216, 21.856], [4.713, 3.698, 14.042], [1.353, 9.46, 12.746], [8.612, 5.575, 16.262], [1.638, 2.731, 14.261], [7.816, 9.005, 14.191], [5.222, 2.731, 15.92], [6.834, 0.342, 14.658], [6.797, 3.184, 13.79], [9.036, 9.572, 15.836], [1.457, 6.238, 14.147], [1.892, 10.509, 17.816], [8.72, 9.416, 18.067], [5.11, 4.931, 17.498], [8.734, 2.843, 16.123], [6.623, 7.421, 14.842], [10.781, 4.36, 15.149], [0.657, 10.148, 15.955], [6.44, 6.278, 16.434], [4.775, 7.788, 17.933], [3.658, 2.316, 12.895]]}, "run_times": ["melt and quench of 2 cells with the learned potential PET-MAD, 64 runs (164 atoms): 2,525 to 8,018 s each on 4 vCPUs (AMD EPYC, Intel Xeon).", "r²SCAN relaxation in VASP, 128 runs (164 atoms): 1,011 to 12,956 s each on 16 vCPUs (AMD EPYC, Intel Xeon).", "HSE06 single point in VASP, 4 runs (164 atoms): 1,352 to 2,880 s each on 16 vCPUs (AMD EPYC)."]}